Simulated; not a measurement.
{"formula": "HfTi2Au6", "space_group": "C2/m", "property": "electric field gradients and quadrupole couplings", "method": {"name": "r²SCAN", "program": "dft", "known_error": "These runs use the DFT code's usual PAW data, as the ground state did."}, "notes": ["The gradients are for atoms at rest. Vzz is the tensor's principal value of largest size. A coupling is the size of eQVzz/h, for the isotope's tabulated quadrupole moment Q (Stone, IAEA, INDC(NDS)-0833, 2021). A site's number counts its element's sites in the structure's order.", "Spin–orbit coupling is left out, which can move the gradients at and beside Hf and Au. In our tests it moved some heavy elements' by next to nothing, and Bi's in Bi₂Se₃ by over half.", "The gradients are those of the magnetic state, whose order, uneven filling of the orbitals or slight distortion can give a site a gradient or an asymmetry that the structure's symmetry forbids. Where it makes a site's atoms differ, the largest is given. An NQR line leaves out the hyperfine field of that order, which would split it.", "The remaining notes are on the crystal's structure and ground state.", "r²SCAN can give a metal moments that are too large, or that the real one lacks, and can choose the wrong order."], "caution": "Some of these results are doubtful; see the notes after them.", "structure": {"cell": {"a": 4.93, "b": 15.04, "c": 4.93, "beta": 119.91}, "sites": [["Hf", "2a", 0, 0, 0], ["Ti", "4h", 0, 0.1669, 0.5], ["Au", "4i", 0.3295, 0, 0.6665], ["Au", "8j", 0.1662, 0.3334, 0.8348]], "relaxed_in": "r²SCAN", "starting_structure": "a calculated one from the Alexandria database"}, "values": {"sites": {"Hf": {"Vzz_1e21_V_per_m2": -3.0, "asymmetry": 0.29, "isotope": "177Hf", "quadrupole_coupling_size_MHz": 244, "highest_NQR_line_MHz": 51.9}, "Ti": {"Vzz_1e21_V_per_m2": -1.46, "asymmetry": 0.77, "isotope": "49Ti", "quadrupole_coupling_size_MHz": 8.74, "highest_NQR_line_MHz": 1.75}, "Au1": {"Vzz_1e21_V_per_m2": -9.76, "asymmetry": 0.2, "Vzz_axis": "along its bonds to Au and Hf", "isotope": "197Au", "quadrupole_coupling_size_MHz": 129, "highest_NQR_line_MHz": 65.0}, "Au2": {"Vzz_1e21_V_per_m2": -11.3, "asymmetry": 0.77, "Vzz_axis": "at 90° to its shortest bond (to Au)", "isotope": "197Au", "quadrupole_coupling_size_MHz": 149, "highest_NQR_line_MHz": 81.7}}}, "ground_state": {"method": "r²SCAN", "program": "dft", "energy_above_hull_meV_per_atom": 84, "magnetic_order": "antiferromagnetic"}, "notes_on_the_results": {"notes": ["By Löwdin's projections in the DFT code, Au1's d orbitals hold 9.57 electrons, and dxy + dx²−y² − (dxz + dyz)/2 − dz² is +0.06, with z along the axis of Vzz; Au2's d orbitals hold 9.61 electrons, and dxy + dx²−y² − (dxz + dyz)/2 − dz² is +0.04, with z along the axis of Vzz. These counts move charge from anions to cations, so they compare only between sites with like neighbours, and to about 0.03 electron. A positive imbalance makes Vzz more positive, but uneven p orbitals, which aren't counted, often outweigh it.", "The gradient at Au1 and Au2 is less sure than the known error says. Those of linear gold(I) were 11 to 38% too small, and those of square-planar gold(III) up to 1.9 mm/s off, most of all where the measured one is near zero.", "At Hf and Ti, a coarser mesh of k-points may change the gradient by up to a quarter, or by 0.04 × 10²¹ V/m² where it is small."]}, "run_times": {"this_property": ["r²SCAN single point with electric field gradients (18 atoms, 600 k-points, spin-polarised): 7.2 min on 16 vCPUs (Intel Xeon).", "r²SCAN single point with electric field gradients on a coarser k-mesh as a check (18 atoms, 300 k-points, spin-polarised): 2.4 min on 16 vCPUs (Intel Xeon).", "r²SCAN single point (18 atoms, 300 k-points, spin-polarised): 55 s on 16 vCPUs (AMD EPYC).", "Together these used 2.8 vCPU-hours."]}}